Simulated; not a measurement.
{"formula": "Ag2BrClF", "space_group": "C2/m", "property": "orbital make-up of the electronic states", "method": {"name": "r²SCAN+rVV10, with Löwdin's projections of the states", "program": "our DFT code", "known_error": "In our tests on 61 crystals, our DFT code and VASP agreed within 0.05 eV on a centre and 1 point on a share nine times in ten, but another choice of orbitals often changes a share by 10 to 60% of itself, and typically moves a centre by 0.1 eV, or by 0.3 for an early metal's d and 0.7 for a metal's p."}, "notes": ["Our DFT code projects the states on free atoms' orbitals, made orthogonal by Löwdin's method, and our own script averages over energy, so counts and shares are approximate.", "A shell's centre is the mean energy of the middle 80% of its filled states, over all its element's atoms, and its marks are the means around their 10% and 90% points. Its count includes its share of the bonds, so a formally empty shell has one too.", "What a shell has below the lowest energy that is counted, as in the 2s bands of N, O and F, is left out, so its count can be short.", "Energies are from the Fermi level, and states are counted down to −12 eV. A shell may have gaps between its marks, so its centre is a mean and needn't be a level. Weight in a distant band can pull a mark far out, and the centre too.", "Densities of states are of both spins, and are converged to about 5%, except beside narrow peaks and in dips. Those at the Fermi level are averaged over about 0.1 eV, so beside a steep edge they take in its tail.", "The rest of the states lies in shells that aren't named, such as most elements' outer s, or in no orbital, as between the atoms. Most metals' empty p shells aren't projected on, so their neighbours' counts and shares take in part of that weight.", "These states are calculated without spin–orbit coupling, which would split Br 4p.", "The remaining notes are on the crystal's structure and ground state.", "Without a U, r²SCAN+rVV10 can turn an insulating oxide or halide with moments into a metal.", "r²SCAN+rVV10 can give a metal moments that are too large, or that the real one lacks, and can choose the wrong order."], "caution": "The crystal's structure or ground state is in some doubt; see the notes after the results.", "values": {"filled_shells": {"Ag 4d": {"electrons_per_atom": 9.7, "centre_eV": -2.66, "lower_mark_eV": -4.6, "upper_mark_eV": -1.0}, "Br 4p": {"electrons_per_atom": 5.4, "centre_eV": -2.76, "lower_mark_eV": -4.6, "upper_mark_eV": -0.5}, "Cl 3p": {"electrons_per_atom": 5.5, "centre_eV": -2.95, "lower_mark_eV": -5.0, "upper_mark_eV": -0.9}, "F 2p": {"electrons_per_atom": 5.7, "centre_eV": -3.85, "lower_mark_eV": -5.2, "upper_mark_eV": -1.2}}, "states_at_the_fermi_level_per_eV_per_atom": 0.37, "mean_states_per_eV_per_atom_in_ranges_from_the_fermi_level": {"−1.5 to 0 eV": 0.93, "−0.3 to 0 eV": 0.74, "0 to 0.3 eV": 0.53, "0 to 1.5 eV": 0.13}, "shares_at_the_fermi_level_percent": {"Ag 4d": 45, "Br 4p": 25, "Cl 3p": 20, "F 2p": 9, "the rest": 2}, "states_at_the_fermi_level_per_eV_per_atom_of_its_element": {"Ag 4d": 0.41, "Br 4p": 0.46, "Cl 3p": 0.36, "F 2p": 0.16}}, "structure": {"cell": {"a": 13.427, "b": 3.862, "c": 8.657, "beta": 107.12}, "sites": [["Ag", "4i", 0.1709, 0, 0.3079], ["Ag", "4i", 0.3524, 0, 0.1249], ["Br", "4i", 0.1763, 0, 0.6411], ["Cl", "4i", 0.4602, 0, 0.7669], ["F", "4i", 0.1785, 0, 0.0321]], "relaxed_in": "r²SCAN+rVV10", "starting_structure": "a calculated one from the Alexandria database"}, "ground_state": {"method": "r²SCAN+rVV10", "program": "our DFT code", "energy_above_hull_meV_per_atom": 24, "magnetic_order": "ferromagnetic", "kind_of_order_is_decided_in_this_method": false}, "notes_on_the_results": {"notes": ["Within 1.5 eV of the Fermi level the density of states, per eV and atom and averaged over about 0.1 eV, is highest (1.51) at −1.35 eV. Within 1.5 eV of the Fermi level it is lowest (0.000) at the upper end of that range.", "The remaining notes are on the crystal's structure and ground state.", "The crystal's strongest bonds, judged by their lengths, formed layers before its relaxation, and now form a three-dimensional network.", "The magnetic order is undecided, since the lowest states are too close to rank with confidence."]}, "run_times": {"this_property": ["Our DFT code, r²SCAN+rVV10 single point with density of states (10 atoms, 500 k-points, 2,592-point k-mesh for the density of states, spin-polarised): 1.8 min on 16 vCPUs (Intel Xeon)."]}}